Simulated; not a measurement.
{"formula": "LiZnSb", "space_group": "F-43m", "property": "Seebeck coefficient against doping and temperature", "of": {"carriers": "electrons"}, "method": {"name": "Boltzmann equation at a constant relaxation time, on HSE06's bands with spin–orbit coupling, as our own script fitted them to its levels and r²SCAN's", "program": "The DFT code and BoltzTraP2 26.3.1", "known_error": "In our only tests with gaps over 1 eV in r²SCAN, on three oxides and TiCoSb, whose gaps reach 2.2 eV, it fell short of all 14 measured coefficients, typically by a third."}, "notes": ["Each mass is that of one parabolic band with as many electrons and the same conductivity or Seebeck coefficient.", "While one sign of carrier conducts, the coefficient depends on how the relaxation time changes with energy, and not on its length. The second set of values has scattering in proportion to the density of states, which in doped crystals missed measurements by more, nearly always falling short, and sometimes had the wrong sign.", "Doping only moves the Fermi level in the static crystal's bands, which is crude at 10²¹ per cm³. Phonon drag and polarons are left out, and whether the crystal can be so doped or so heated isn't calculated.", "The remaining notes are on the crystal's structure and ground state.", "The gap in r²SCAN is typically 20 to 30% too narrow, by our tests.", "With spin–orbit coupling a gap in r²SCAN is usually too narrow, so it needn't be nearer the real one than the gap without."], "caution": "The crystal's structure or ground state is in some doubt; see the notes after the results.", "structure": {"cell": {"a": 6.344}, "sites": [["Li", "4a", 0, 0, 0], ["Zn", "4b", 0.5, 0.5, 0.5], ["Sb", "4c", 0.25, 0.25, 0.25]], "relaxed_in": "r²SCAN", "starting_structure": "a calculated one from the Materials Cloud three-dimensional crystals database, as copied in the data set Massive Atomic Diversity"}, "values": {"net_doping_per_cm3": [1e+18, 1e+19, 1e+20, 1e+21], "seebeck_coefficient_microvolt_per_K": {"300 K": [-462, -268, -115, -64], "600 K": [-598, -403, -230, -119], "900 K": [-693, -499, -313, -163]}, "seebeck_coefficient_with_scattering_by_density_of_states_microvolt_per_K": {"300 K": [-404, -212, -55, -25], "600 K": [-498, -302, -123, -47], "900 K": [-557, -372, -186, -72]}, "conductivity_over_relaxation_time_1e18_per_ohm_m_s": {"300 K": [0.085, 0.84, 7.8, 75], "600 K": [0.078, 0.78, 7.6, 74], "900 K": [0.075, 0.75, 7.4, 73]}, "undoped_seebeck_coefficient_microvolt_per_K": {"600 K": 100, "900 K": 22}, "undoped_seebeck_coefficient_with_scattering_by_density_of_states_microvolt_per_K": {"600 K": 622, "900 K": 464}, "undoped_conductivity_over_relaxation_time_1e18_per_ohm_m_s": {"600 K": 7.8e-05, "900 K": 0.0069}, "undoped_carriers_of_each_sign_per_cm3": {"600 K": 430000000000000.0, "900 K": 4.1e+16}, "fermi_level_above_the_conduction_band_bottom_eV": {"300 K": [-0.07, -0.01, 0.09, 0.29], "600 K": [-0.21, -0.09, 0.05, 0.27], "900 K": [-0.38, -0.2, -0.01, 0.24]}, "conductivity_mass_in_electron_masses": {"300 K": [0.33, 0.34, 0.36, 0.38], "600 K": [0.36, 0.36, 0.37, 0.38], "900 K": [0.38, 0.38, 0.38, 0.39]}, "seebeck_mass_in_electron_masses": {"300 K": [0.78, 0.79, 0.92, 2.2], "600 K": [1.1, 1.1, 1.3, 2.2], "900 K": [1.6, 1.6, 1.7, 2.3]}, "highest_power_factor_over_relaxation_time_1e10_W_per_m_K2_s": {"300 K": 31, "600 K": 110, "900 K": 190}, "doping_at_that_power_factor_per_cm3": {"300 K": 1e+21, "600 K": 1e+21, "900 K": 1e+21}, "seebeck_coefficient_at_that_power_factor_microvolt_per_K": {"300 K": -64, "600 K": -119, "900 K": -163}, "with_a_coefficient_of_at_least_100_microvolt_per_K": {"highest_power_factor_over_relaxation_time_1e10_W_per_m_K2_s": {"300 K": 12}, "doping_at_that_power_factor_per_cm3": {"300 K": 2e+20}, "seebeck_coefficient_at_that_power_factor_microvolt_per_K": {"300 K": -100}}, "gap_of_these_bands_eV": 1.17}, "ground_state": {"method": "r²SCAN", "program": "dft", "energy_above_hull_meV_per_atom": 10, "magnetic_order": "none"}, "notes_on_the_results": {"notes": ["The bands are r²SCAN's, corrected by a fit to HSE06's own levels at 58 k-points. Near the edges the fit misses a point that is left out of it by about 5 meV, on average.", "The bands have a gap of 1.17 eV, against a gap of 1.02 eV in r²SCAN with spin–orbit coupling.", "Within 0.3 eV of their bottom, the conduction bands have minima at X (3 valleys), at Γ (one valley, 0.17 eV higher) and at L (4 valleys, 0.17 eV higher). Valleys with a barrier of under 15 meV between them count as one. Where two bands cross, the interpolation can make the crossing look like a valley.", "The sums count the calculated bands' states within 1.2 eV of the band edges, with BoltzTraP2's limit on the Fermi function's argument (fd._FD_XMAX) set to 60. For the second set, our script finds the mean squared velocity at each energy in bins of 0.005 meV, on up to eight randomly shifted k-meshes.", "BoltzTraP2 interpolated the bands from 225 k-points that symmetry leaves distinct, and misses further points near the edges by about 1 meV. As a check, the sums were repeated with those further points in the interpolation, with other random shifts. That changes the given tables of Seebeck coefficients and conductivities by 1% or less, with a coefficient's size taken as at least 86 μV/K and at most 500.", "At 900 K and light doping, the undoped crystal's own electrons and holes shrink the second set's values. Those values then hang on the gap.", "The undoped values hang on the gap, and the coefficient above all on the assumption that electrons and holes have the same relaxation time. At 600 and 900 K they hold only for a perfect crystal, since a real one's defects can outnumber so few carriers. At 300 K so few carriers cross the gap that they aren't given.", "The highest power factor is sought among the dopings of 10¹⁷ to 10²¹ per cm³ that give the coefficient the carriers' own sign, and leave the Fermi level within 0.5 eV of the gap. At 300, 600 and 900 K it is still rising at one of those limits. At 300 K its coefficient is under 100 μV/K in size, so the carriers' own conduction of heat would leave a poor thermoelectric.", "The remaining notes are on the crystal's structure and ground state.", "The crystal lies 10 meV per atom above another structure of this formula, one from Alexandria in space group F-43m too but with its atoms arranged differently.", "Another structure of this formula, one from the Materials Project in space group P6_3mc, lies 6 meV per atom below the crystal."]}, "run_times": {"this_property": ["r²SCAN+SOC single point with band energies, 5 runs (3 atoms, 5×5×5 k-mesh): from 8 s (bands at 10 k-points) to 28 s (bands at 140 k-points) on 4 vCPUs (Intel Xeon), summing to 84 s.", "Gaussian-process model of a hybrid's correction to the bands, 3 runs: 2 s each on 4 vCPUs (AMD EPYC), summing to 6 s.", "HSE06+SOC single point with band energies, 2 runs (3 atoms, 5×5×5 k-mesh, light settings): 23 s (bands at 28 k-points) and 43 s (bands at 20 k-points) on 16 vCPUs (Intel Xeon).", "BoltzTraP2, band interpolation and Boltzmann transport, 2 runs (3 atoms, 10 bands): 47 s (225 irreducible k-points) and 50 s (261 irreducible k-points) on 4 vCPUs (Intel Xeon).", "BoltzTraP2, band interpolation and search for valleys (3 atoms, 10 bands, 225 irreducible k-points): 30 s on 4 vCPUs (AMD EPYC).", "Together these used 32 vCPU-minutes."]}}